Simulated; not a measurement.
{"formula": "Cd(BF4)Br", "space_group": "C2/m", "property": "orbital make-up of the electronic states", "method": {"name": "r²SCAN+rVV10, with Löwdin's projections of the states", "program": "our DFT code", "known_error": "In our tests on 61 crystals, our DFT code and VASP agreed within 0.05 eV on a centre and 1 point on a share nine times in ten, but another choice of orbitals often changes a share by 10 to 60% of itself, and typically moves a centre by 0.1 eV, or by 0.3 for an early metal's d and 0.7 for a metal's p."}, "notes": ["Our DFT code projects the states on free atoms' orbitals, made orthogonal by Löwdin's method, and our own script averages over energy, so counts and shares are approximate.", "A shell's centre is the mean energy of the middle 80% of its filled states, over all its element's atoms, and its marks are the means around their 10% and 90% points. Its count includes its share of the bonds, so a formally empty shell has one too.", "What a shell has below the lowest energy that is counted, as in the 2s bands of N, O and F, is left out, so its count can be short.", "In our tests against measurement (in arXiv:1505.05245 and arXiv:2007.11150), r²SCAN put the d states of Zn and Cd 1.6 to 3.2 eV too high.", "Energies are from the valence-band top, and states are counted down to −12 eV, or −17 for Cd 4d. A shell may have gaps between its marks, so its centre is a mean and needn't be a level. Weight in a distant band can pull a mark far out, and the centre too.", "The shares of the highest filled and the lowest empty state are means over any states that are degenerate with them. Those within 0.3 eV can differ, since a flatter band nearby can outweigh that state.", "These states are calculated without spin–orbit coupling, which would split Br 4p.", "The remaining notes are on the crystal's structure and ground state.", "The gap of a halide in r²SCAN+rVV10 is typically 25 to 35% too narrow, by our tests."], "caution": "Some of these results are doubtful; see the notes after them.", "structure": {"cell": {"a": 9.948, "b": 6.842, "c": 7.531, "beta": 118.66}, "sites": [["Cd", "4i", 0.192, 0, 0.1809], ["B", "4i", 0.4019, 0, 0.7082], ["Br", "4i", 0.0692, 0, 0.794], ["F", "4i", 0.3664, 0, 0.5013], ["F", "4i", 0.4386, 0, 0.1741], ["F", "8j", 0.1625, 0.334, 0.2552]], "relaxed_in": "r²SCAN+rVV10", "starting_structure": "a calculated one from the Alexandria database"}, "values": {"filled_shells": {"Cd 4d": {"electrons_per_atom": 10.0, "centre_eV": -6.73, "lower_mark_eV": -7.6, "upper_mark_eV": -5.6}, "B 2p": {"electrons_per_atom": 0.8, "centre_eV": -6.62, "lower_mark_eV": -7.7, "upper_mark_eV": -4.7}, "Br 4p": {"electrons_per_atom": 5.5, "centre_eV": -0.74, "lower_mark_eV": -2.8, "upper_mark_eV": -0.1}, "F 2p": {"electrons_per_atom": 5.6, "centre_eV": -4.42, "lower_mark_eV": -7.8, "upper_mark_eV": -2.7}}, "shares_within_0.3_eV_of_the_valence_band_top_percent": {"Br 4p": 92, "F 2p": 5, "Cd 4d": 2, "the rest": 1}, "shares_within_0.3_eV_of_the_conduction_band_bottom_percent": {"Br 4p": 13, "F 2p": 2, "B 2p": 1, "the rest": 83}, "shares_of_the_highest_filled_state_percent": {"Br 4p": 90, "F 2p": 5, "Cd 4d": 4, "the rest": 1}, "shares_of_the_lowest_empty_state_percent": {"Br 4p": 12, "F 2p": 2, "the rest": 86}}, "ground_state": {"method": "r²SCAN+rVV10", "program": "our DFT code", "energy_above_hull_meV_per_atom": 66, "magnetic_order": "none"}, "notes_on_the_results": {"notes": ["The rest of the states lies in shells that aren't named, such as most elements' outer s, or in no orbital, as between the atoms. At the conduction-band bottom it is so large that the named shells are a poor description. Most metals' empty p shells aren't projected on, so their neighbours' counts and shares take in part of that weight.", "The remaining notes are on the crystal's structure and ground state.", "The crystal's relaxation moved far from the starting structure.", "The crystal's strongest bonds, judged by their lengths, formed layers before its relaxation, and now form a three-dimensional network.", "Started from a learned potential's guess instead, DFT relaxes the crystal into another form, with space group C2/m and 17.46 Å³ per atom, which is 4 meV per atom lower."]}, "run_times": {"this_property": ["Our DFT code, r²SCAN+rVV10 single point with density of states (14 atoms, 100 k-points, 1,089-point k-mesh for the density of states): 32 s on 16 vCPUs (Intel Xeon)."]}}